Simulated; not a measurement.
{"formula": "LaYRu", "space_group": "P2_1/c", "property": "orbital make-up of the electronic states", "method": {"name": "r²SCAN, with Löwdin's projections of the states", "program": "our DFT code", "known_error": "In our tests on 61 crystals, our DFT code and VASP agreed within 0.05 eV on a centre and 1 point on a share nine times in ten, but another choice of orbitals often changes a share by 10 to 60% of itself, and typically moves a centre by 0.1 eV, or by 0.3 for an early metal's d and 0.7 for a metal's p."}, "notes": ["Our DFT code projects the states on free atoms' orbitals, made orthogonal by Löwdin's method, and our own script averages over energy, so counts and shares are approximate.", "A shell's centre is the mean energy of the middle 80% of its filled states, over all its element's atoms, and its marks are the means around their 10% and 90% points. Its count includes its share of the bonds, so a formally empty shell has one too.", "Energies are from the Fermi level, and states are counted down to −12 eV, or −17 for La 5d and Y 4d. A shell may have gaps between its marks, so its centre is a mean and needn't be a level. Weight in a distant band can pull a mark far out, and the centre too.", "Densities of states are of both spins, and are converged to about 5%, except beside narrow peaks and in dips. Those at the Fermi level are averaged over about 0.1 eV, so beside a steep edge they take in its tail.", "The rest of the states lies in shells that aren't named, such as most elements' outer s, or in no orbital, as between the atoms. Most metals' empty p shells aren't projected on, so their neighbours' counts and shares take in part of that weight.", "The d shells of La and Y are wide enough to take in part of the neighbours' states, so their weight in the filled states and at the Fermi level can be too high.", "The f shell of La is empty in the free atom, so its count is mixed in from other states, and its weight in the filled states and at the Fermi level depends much on the projection."], "values": {"filled_shells": {"La 5d": {"electrons_per_atom": 2.2, "centre_eV": -1.93, "lower_mark_eV": -2.8, "upper_mark_eV": -0.4}, "La 4f": {"electrons_per_atom": 0.2, "centre_eV": -1.71, "lower_mark_eV": -2.5, "upper_mark_eV": -0.6}, "Y 4d": {"electrons_per_atom": 1.8, "centre_eV": -1.69, "lower_mark_eV": -2.8, "upper_mark_eV": -0.3}, "Ru 4d": {"electrons_per_atom": 7.5, "centre_eV": -2.04, "lower_mark_eV": -2.7, "upper_mark_eV": -1.3}}, "states_at_the_fermi_level_per_eV_per_atom": 0.49, "mean_states_per_eV_per_atom_in_ranges_from_the_fermi_level": {"−1.5 to 0 eV": 0.75, "−0.3 to 0 eV": 0.55, "0 to 0.3 eV": 0.51, "0 to 1.5 eV": 1.02}, "shares_at_the_fermi_level_percent": {"Y 4d": 31, "La 5d": 30, "Ru 4d": 13, "La 4f": 3, "the rest": 23}, "states_at_the_fermi_level_per_eV_per_atom_of_its_element": {"La 5d": 0.44, "La 4f": 0.042, "Y 4d": 0.46, "Ru 4d": 0.2}}, "structure": {"cell": {"a": 6.66, "b": 6.909, "c": 9.987, "beta": 130.08}, "sites": [["La", "4e", 0.1552, 0.0633, 0.3884], ["Y", "4e", 0.3673, 0.5664, 0.6067], ["Ru", "4e", 0.3139, 0.7492, 0.3293]], "relaxed_in": "r²SCAN", "starting_structure": "a calculated one from the Alexandria database"}, "ground_state": {"method": "r²SCAN", "program": "our DFT code", "energy_above_hull_meV_per_atom": 58, "magnetic_order": "none"}, "notes_on_the_results": {"notes": ["Within 1.5 eV of the Fermi level the density of states, per eV and atom and averaged over about 0.1 eV, is highest (1.67) at the lower end of that range. Within 1.5 eV of the Fermi level it is lowest (0.46) at +0.05 eV."]}, "run_times": {"this_property": ["Our DFT code, r²SCAN single point with density of states (12 atoms, 150 k-points, 900-point k-mesh for the density of states): 1.8 min on 16 vCPUs (Intel Xeon)."]}}